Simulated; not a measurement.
{"formula": "EuB6", "space_group": "Pm-3m", "property": "relaxed structure and ground state", "method": {"name": "rev-vdW-DF2", "program": "VASP 6.6.1", "in_general": "The crystal is relaxed with density functional theory in VASP, a plane-wave PAW code, using rev-vdW-DF2, a nonlocal van der Waals functional, with spin. DFT starts from a learned potential's guess (PET-MAD or PET-OMat) where that lies near the starting structure, and from the starting structure too where the guess goes far. A few collinear magnetic orders are tried wherever a moment survives, and the relaxation keeps the starting symmetry unless such an order lowers it. All this is at 0 K, for perfectly ordered crystals, without zero-point energy, spin–orbit coupling or a Hubbard U. VASP gives the energies, forces and stresses, and our own optimiser moves the atoms and the cell, with the stress corrected for the finite cutoff."}, "notes": ["Eu's 4f electrons are in the valence. Functionals often place such levels poorly, and we haven't tested rev-vdW-DF2 on them."], "caution": "Some of these results are doubtful; see the notes after them.", "values": {"volume_Å3_per_atom": 10.14, "density_g_per_cm3": 5.07, "formation_energy_eV_per_atom": -0.494, "band_gap_eV": 0.0, "magnetic_order": "ferromagnetic", "net_spin_moment_μB_per_formula_unit": 6.82, "largest_atomic_spin_moment_μB": 6.66}, "structure": {"cell": {"a": 4.14}, "sites": [["Eu", "1a", 0, 0, 0], ["B", "6f", 0.2004, 0.5, 0.5]], "relaxed_in": "rev-vdW-DF2", "starting_structure": "a measured one from the Crystallography Open Database", "before_relaxation": {"space_group": "Pm-3m", "cell": {"a": 4.19}, "sites": [["Eu", "1a", 0, 0, 0], ["B", "6f", 0.2043, 0.5, 0.5]]}}, "measured": ["Measured at an unlisted temperature: a = 4.190 Å (Tarascon et al., Solid State Communications, 1981; COD 1008905). The relaxed volume is 3.5% smaller. In the measured cell, the relaxed fractional coordinates put every atom within 0.02 Å of its measured place."], "notes_on_the_results": {"notes": ["Relaxed EuB₆: space group Pm-3m, 7 atoms in the primitive cell, 10.14 Å³ per atom, 5.07 g/cm³", "Neighbours: Eu has 24 B at 3.04 Å. B has 5 B (1 at 1.66 and 4 at 1.75 Å) and 4 Eu at 3.04 Å.", "Formation energy: −0.494 eV per atom, from bcc Eu (space group Im-3m, antiferromagnetic in rev-vdW-DF2) and α-rhombohedral B (space group R-3m).", "Magnetism: undecided, since the lowest states are too close to rank with confidence. One has opposed spins and no net moment, and the results here are for another, which is ferromagnetic, with a net moment of 6.82 μB per formula unit (μ₀M = 1.120 T). The moments within atomic spheres, whose radii are about 0.4 of each atom's shortest bond and so grow with it, are Eu 6.66 μB.", "This is the lowest state found from four collinear starts. On the structure relaxed from parallel spins, rougher runs with fewer k-points give the states these energies in meV per Eu, by the share of Eu–Eu pairs that are opposed: parallel, 0; 2/3 at 4.14 Å, +0.6; 1/3 at 4.14 Å, +1.9; all at 4.14 Å, +7.6. With the full k-points, and relaxed only where that promised a gain, the best other state lies 0.1 meV per Eu higher.", "Band gap (rev-vdW-DF2): none, so it is a metal. The density of states at the Fermi level, averaged over about 0.1 eV, is 0.34 per eV per atom. Its spin polarisation is 86%, in favour of the majority spin."]}, "run_times": {"this_calculation": ["VASP, rev-vdW-DF2 single point, 9 runs (spin-polarised): from 25 s (7 atoms, 54 k-points, light settings) to 2.5 min (14 atoms, 432 k-points) on 16 vCPUs, summing to 9.2 min.", "The learned potential PET-OMat, finite-difference Hessian to precondition DFT's relaxation (7 atoms): 11 s on 4 vCPUs (AMD EPYC).", "VASP, rev-vdW-DF2 relaxation (7 atoms, 256 k-points, spin-polarised, 3 steps): 74 s on 16 vCPUs (AMD EPYC).", "VASP, rev-vdW-DF2 single point with band energies (7 atoms, 864 k-points, bands at 78 k-points, spin-polarised): 69 s on 16 vCPUs (AMD EPYC).", "Together these used 3.1 vCPU-hours."]}}